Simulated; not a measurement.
{"formula": "Na2S", "space_group": "Fm-3m", "property": "the elastic constants, and the bulk, shear and Young's moduli", "method": {"name": "small strains, starting from the crystal as relaxed in AM05", "program": "VASP 6.6.1", "run_in": "AM05", "as_run": ["VASP strained the relaxed crystal, in AM05."], "in_general": "The cell is strained slightly along each independent direction, its atoms are relaxed, and the elastic constants are read from the stresses, in the ground state's own method and magnetic order. The moduli are Hill's means for a dense polycrystal at 0 K. They say how a perfect crystal gives at first, and nothing of when it yields or breaks. Our DFT code, VASP or ABINIT gives the forces and stresses, and our own scripts fit the constants to them. Outside our DFT code they also relax the atoms, and they correct VASP's stress for its cutoff."}, "notes": ["VASP strained the relaxed crystal, in AM05."], "values": {"bulk_modulus_in_GPa": 28, "shear_modulus_in_GPa": 18, "Young's_modulus_in_GPa": 44}, "structure": {"cell": {"a": 6.552}, "sites": [["Na", "8c", 0.25, 0.25, 0.25], ["S", "4a", 0, 0, 0]], "relaxed_in": "AM05", "starting_structure": "a measured one from the Crystallography Open Database"}, "notes_on_the_results": {"notes": ["Elastic constants in GPa (atoms relaxed under strains of about 1%): C₁₁ = 53.4, C₁₂ = 14.6, C₄₄ = 17.1.", "A polycrystal, by Hill's mean: bulk modulus 27.5 GPa, shear modulus 18.0 GPa, Young's modulus 44.3 GPa, Poisson's ratio 0.23."]}, "run_times": {"this_calculation": ["The learned potential PET-OMat, finite-difference Hessian to precondition DFT's relaxation, 2 runs (3 atoms): 12 s each on 4 vCPUs (AMD EPYC).", "VASP, AM05 relaxation in a fixed cell for the elastic constants, 2 runs (3 atoms, 7×7×7 k-mesh, 2 steps): 24 to 27 s each on 16 vCPUs (AMD EPYC).", "Together these used 15 vCPU-minutes."]}}